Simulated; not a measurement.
{"formula": "Zn4V2O9", "space_group": "P2_1", "property": "orbital make-up of the electronic states", "method": {"name": "r²SCAN, with Löwdin's projections of the states", "program": "our DFT code", "known_error": "In our tests on 61 crystals, our DFT code and VASP agreed within 0.05 eV on a centre and 1 point on a share nine times in ten, but another choice of orbitals often changes a share by 10 to 60% of itself, and typically moves a centre by 0.1 eV, or by 0.3 for an early metal's d and 0.7 for a metal's p."}, "notes": ["Our DFT code projects the states on free atoms' orbitals, made orthogonal by Löwdin's method, and our own script averages over energy, so counts and shares are approximate.", "A shell's centre is the mean energy of the middle 80% of its filled states, over all its element's atoms, and its marks are the means around their 10% and 90% points. Its count includes its share of the bonds, so a formally empty shell has one too.", "What a shell has below the lowest energy that is counted, as in the 2s bands of N, O and F, is left out, so its count can be short.", "In our tests against measurement (in arXiv:1505.05245 and arXiv:2007.11150), r²SCAN put the d states of Zn and Cd 1.6 to 3.2 eV too high.", "Energies are from the valence-band top, and states are counted down to −12 eV, or −17 for Zn 3d. A shell may have gaps between its marks, so its centre is a mean and needn't be a level. Weight in a distant band can pull a mark far out, and the centre too.", "The shares of the highest filled and the lowest empty state are means over any states that are degenerate with them. Those within 0.3 eV can differ, since a flatter band nearby can outweigh that state.", "The rest of the states lies in shells that aren't named, such as most elements' outer s, or in no orbital, as between the atoms. Most metals' empty p shells aren't projected on, so their neighbours' counts and shares take in part of that weight.", "The remaining notes are on the crystal's structure and ground state.", "In our tests on thirteen oxides of pentavalent V, the gap in r²SCAN was from 13% narrower than the measured one to 30% wider, and more often wider."], "structure": {"cell": {"a": 9.668, "b": 8.135, "c": 10.326, "beta": 117.27}, "sites": [["Zn", "2a", 0.0635, 0, 0.2366], ["Zn", "2a", 0.0664, 0.3881, 0.2273], ["Zn", "2a", 0.1937, 0.7516, 0.0824], ["Zn", "2a", 0.2519, 0.0067, 0.7402], ["Zn", "2a", 0.2607, 0.3815, 0.7376], ["Zn", "2a", 0.285, 0.7032, 0.3885], ["Zn", "2a", 0.3977, 0.4535, 0.2069], ["Zn", "2a", 0.4403, 0.0301, 0.2824], ["V", "2a", 0.0426, 0.7037, 0.5565], ["V", "2a", 0.144, 0.1747, 0.0035], ["V", "2a", 0.3598, 0.1893, 0.5201], ["V", "2a", 0.4679, 0.6776, 0.9696], ["O", "2a", 0.0115, 0.1823, 0.0794], ["O", "2a", 0.0582, 0.8779, 0.6616], ["O", "2a", 0.0796, 0.5307, 0.6683], ["O", "2a", 0.0716, 0.3143, 0.8707], ["O", "2a", 0.131, 0.1963, 0.6012], ["O", "2a", 0.1377, 0.9767, 0.9455], ["O", "2a", 0.1848, 0.7179, 0.5096], ["O", "2a", 0.1863, 0.1892, 0.3658], ["O", "2a", 0.2215, 0.541, 0.2342], ["O", "2a", 0.2591, 0.8911, 0.2555], ["O", "2a", 0.3205, 0.2277, 0.1486], ["O", "2a", 0.3455, 0.1949, 0.8852], ["O", "2a", 0.3462, 0.6293, 0.0455], ["O", "2a", 0.3825, 0.3712, 0.6076], ["O", "2a", 0.3971, 0.0252, 0.6404], ["O", "2a", 0.4155, 0.8554, 0.878], ["O", "2a", 0.4482, 0.5262, 0.8454], ["O", "2a", 0.4987, 0.1765, 0.4597]], "relaxed_in": "r²SCAN", "starting_structure": "a measured one from the Crystallography Open Database"}, "values": {"filled_shells": {"Zn 3d": {"electrons_per_atom": 9.9, "centre_eV": -4.46, "lower_mark_eV": -5.5, "upper_mark_eV": -2.2}, "V 3d": {"electrons_per_atom": 2.9, "centre_eV": -3.65, "lower_mark_eV": -5.5, "upper_mark_eV": -1.8}, "O 2p": {"electrons_per_atom": 5.0, "centre_eV": -2.83, "lower_mark_eV": -5.4, "upper_mark_eV": -0.7}}, "shares_within_0.3_eV_of_the_valence_band_top_percent": {"O 2p": 78, "Zn 3d": 18, "V 3d": 2, "the rest": 2}, "shares_within_0.3_eV_of_the_conduction_band_bottom_percent": {"V 3d": 70, "O 2p": 20, "the rest": 10}, "shares_of_the_highest_filled_state_percent": {"O 2p": 79, "Zn 3d": 18, "V 3d": 1, "the rest": 2}, "shares_of_the_lowest_empty_state_percent": {"V 3d": 70, "O 2p": 16, "the rest": 13}}, "ground_state": {"method": "r²SCAN", "program": "our DFT code", "energy_above_hull_meV_per_atom": 8, "magnetic_order": "none"}, "run_times": {"this_property": ["Our DFT code, r²SCAN single point with density of states (60 atoms, 3×3×3 k-mesh, 294-point k-mesh for the density of states): 8.3 min on 16 vCPUs (AMD EPYC)."]}}